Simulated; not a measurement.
{"formula": "ZrV2", "space_group": "Fd-3m", "property": "relaxed structure and ground state", "method": {"name": "r²SCAN+D3", "program": "dft", "in_general": "The crystal is relaxed with density functional theory in a plane-wave PAW code, using r²SCAN+D3, with spin. That is r²SCAN, a meta-GGA functional, with the D3(BJ) correction for dispersion forces. DFT starts from a learned potential's guess (PET-MAD or PET-OMat) where that lies near the starting structure, and from the starting structure too where the guess goes far. A few collinear magnetic orders are tried wherever a moment survives, and the relaxation keeps the starting symmetry unless such an order lowers it. All this is at 0 K, for perfectly ordered crystals, without zero-point energy, spin–orbit coupling or a Hubbard U. D3 adds an attraction between pairs of atoms, whose strength goes by their elements and their numbers of neighbours. It is used with Becke–Johnson damping and without its three-body term. D4 has one, but its pair terms differ too, since they depend on charges and have other fitted numbers. In the binding between layers, chains or molecules, that difference outweighed the triples in about half of 38 crystals that we compared. For some elements the pairs' strength can change abruptly with the number of neighbours, which put steps of up to 75 meV per atom in the energies of their measured crystals as we scaled the cells. Such steps turned up with Cr, Mn, Fe, Co, Ni, Ge, Mo, Tc, Ru, Pd, In, Sn, W, Re, Tl and Pb, though seldom with some of them.", "caveats": ["In our tests, without D3, r²SCAN made most magnetic metals' net moments too large, a few by over half. A weak moment can be several times too large, and even a large one may not be real."]}, "notes": ["In our tests, without D3, r²SCAN made most magnetic metals' net moments too large, a few by over half. A weak moment can be several times too large, and even a large one may not be real."], "structure": {"origin_choice": 2, "cell": {"a": 7.356}, "sites": [["Zr", "8a", 0.125, 0.125, 0.125], ["V", "16d", 0.5, 0.5, 0.5]], "relaxed_in": "r²SCAN+D3", "starting_structure": "a measured one from the Crystallography Open Database", "before_relaxation": {"space_group": "Fd-3m", "origin_choice": 2, "cell": {"a": 7.439}, "sites": [["Zr", "8a", 0.125, 0.125, 0.125], ["V", "16d", 0.5, 0.5, 0.5]]}}, "values": {"volume_Å3_per_atom": 16.59, "density_g_per_cm3": 6.44, "formation_energy_eV_per_atom": 0.082, "band_gap_eV": 0.0, "magnetic_order": "antiferromagnetic", "net_spin_moment_μB_per_formula_unit": 0.0, "largest_atomic_spin_moment_μB": 1.05}, "measured": ["Measured at an unlisted temperature: a = 7.439 Å (Physica Status Solidi, Sectio A: Applied Research 31, 655, 1975; COD 1539828). The relaxed volume is 3.3% smaller."], "notes_on_the_results": {"notes": ["Relaxed ZrV₂: space group Fd-3m, 6 atoms in the primitive cell, 16.59 Å³ per atom, 6.44 g/cm³", "Neighbours: Zr has 12 V at 3.05 Å and 4 Zr at 3.19 Å. V has 6 V at 2.60 Å and 6 Zr at 3.05 Å [icosahedron].", "Formation energy: 0.082 eV per atom, from ω-Zr (space group P6/mmm; r²SCAN+D3 puts this form 16 meV per atom lower than hcp Zr) and bcc V (space group Im-3m).", "Magnetism: undecided, since the lowest states are too close to rank with confidence. One has a net moment of 0.8 μB per formula unit, and the results here are for another, which is antiferromagnetic, with no net moment. Spins are opposed in 2/3 of the V–V pairs at 2.60 Å. The spins form alternating (100) layers, 1.8 Å apart. The moments within atomic spheres, whose radii are about 0.4 of each atom's shortest bond and so grow with it, are V ±1.05 μB.", "This is the lowest state found from eight collinear starts. On the structure relaxed from parallel spins, rougher runs with fewer k-points give the states these energies in meV per V, by the share of V–V pairs that are opposed: this order (2/3 at 2.58 Å), −10.0; half at 2.58 Å (0.7 to 1.1 μB on V), −8.1; no moments, 0. With each relaxed and with the full k-points, this state lies 19.2 meV per V below the state without moments.", "This order strains the crystal by up to 1.0%, which is averaged out in the structure above.", "Band gap (r²SCAN+D3): none, so it is a metal. The density of states at the Fermi level, averaged over about 0.1 eV, is 1.44 per eV per atom."]}, "run_times": {"this_calculation": ["r²SCAN+D3 single point, 13 runs: from 5 s (6 atoms, 7×7×7 k-mesh, light settings) to 1.9 min (12 atoms, 216 k-points, spin-polarised, light settings) on 4 vCPUs, summing to 5.2 min.", "r²SCAN+D3 single point (6 atoms, 10×10×10 k-mesh, spin-polarised): 9 s on 16 vCPUs (AMD EPYC).", "r²SCAN+D3 relaxation, 3 runs (6 atoms, 7×7×7 k-mesh): from 12 s (4 steps) to 35 s (spin-polarised, 12 steps) on 4 vCPUs, summing to 59 s.", "r²SCAN+D3 relaxation, 2 runs (6 atoms, 7×7×7 k-mesh, spin-polarised): 8 s (6 steps) and 9 s (7 steps) on 16 vCPUs (AMD EPYC).", "r²SCAN+D3 single point (12 atoms, 256 k-points, spin-polarised, light settings): 3.7 min on 4 vCPUs (AMD EPYC).", "r²SCAN+D3 single point with band energies (6 atoms, 10×10×10 k-mesh, bands at 353 k-points, spin-polarised): 19 s on 16 vCPUs (AMD EPYC).", "s-dftd3, D3 dispersion energies at several volumes (6 atoms): 1 s on 4 vCPUs (Intel Xeon).", "Together these used 52 vCPU-minutes."]}}